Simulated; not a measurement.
{"fragment": "Al(CH3CH(CH2)CH3)I2", "formula": "AlC4H9I2", "abbreviations": {"CH3CH(CH2)CH3": "isobutyl, C4H9"}, "face": "D0₂₃-ZrAl₃(110)", "about": "Part of a network of reactions for the thermal atomic layer deposition of ZrAl3 on itself. The slab was cut from the crystal at rev-vdW-DF2's lattice (a = 4.007, c = 17.296 Å), and is 8.6 Å thick, with its lowest 57% of atoms held and Al outermost. In rev-vdW-DF2 it had the lowest surface energy of 26 endings of 5 low-index faces that aren't polar, each in its smallest cell, at chemical potentials midway between those of the film's equilibria with its two neighbouring solids. In rev-vdW-DF2's tests of this slab with Cl, CO and an adatom, a finer k-mesh than the energies' moved an energy of adsorption by up to 0.03 eV (1.9%), a wider cell (where the site was the same) by 0.01 eV (0.7%), and more held layers by 0.05 eV (3.6%), where the percentages are of those energies' mean size. The film is taken to be this form of the crystal, though it may grow in another, or be amorphous.", "method": "Plane-wave PAW DFT. rev-vdW-DF2 made the structures and vibrations, from starts that learned potentials proposed, and r²SCAN+rVV10, optB88-vdW and RPBE are single points on those structures. optB88-vdW is close kin to rev-vdW-DF2, so their agreement shows little, and RPBE has no dispersion, so it binds large fragments too weakly. A star marks what is adsorbed. Each fragment is alone in its cell on a clean face, where a film that grows is crowded and rough. Energies are electronic, with no zero-point energy unless they say so. The slab is Al66Zr18, with its lowest 48 atoms held, in a cell of 1.47 nm² by 27.5 Å, with a dipole correction. Its k-mesh is 2×2 shifted for structures and 3×3 shifted for energies, which are extrapolated from a Gaussian smearing of 0.2 eV. Each energy had a search for lower electronic states. rev-vdW-DF2's also tested for a magnet, and the other methods have spin only where it found one. Free molecules and solids were relaxed in rev-vdW-DF2 too, in cells and meshes of their own, and each method has one cutoff for them and the slab. Atoms count as bonded within 1.22 times the sum of their covalent radii plus 0.1 Å, and hollows of different stacking aren't told apart. Wavenumbers are with the slab held still, so by the reduced mass the stretch of a bond to one of its atoms is too low, by up to about half where that atom is much the lighter.", "search": "The learned potential PET-MAD relaxed 112 starts, which were made by docking it at random sites. It then tried 96 changes to the lowest. Another learned potential relaxed 144 more starts. DFT relaxed 6 of the proposed structures.", "known_errors": ["Against 9 binding energies of H, O and small molecules on Ru, Rh and Ir, derived from measurements, the mean absolute error was 0.33 eV (29% of the mean size) in rev-vdW-DF2, 0.49 (43%) in r²SCAN+rVV10, 0.33 (29%) in optB88-vdW and 0.29 (25%) in RPBE. In rev-vdW-DF2, all of them were too strong. RPBE's error is mostly that of NH₃ and two alkanes, which it binds too weakly or not at all. In rev-vdW-DF2, 7 differences between them of over 0.2 eV (0.61 on average) were 25% off, and 100% had the right sign. So rev-vdW-DF2 missed our pass mark (0.2 eV and 25%, with differences under 50% off and 85% right in sign). Trends between faces are barely tested. No measured case had a halogen, a precursor or a large ligand, or was on Mo or a compound.", "In all 26 whole reactions that were checked against tabulated enthalpies (of metal halides, carbonyls and RuO₄), all four methods put the way from the gaseous precursor to the film too far uphill, by a mean 1.6 to 1.9 eV a molecule (47% to 57% of the mean size). Their spread doesn't show this error, and how it's shared among the steps is unknown.", "A random 75 early fragments were searched again, about three times as hard and from another seed. In rev-vdW-DF2 that found a state over 0.1 eV lower (3% of a mean formation energy) in 6 of them, by at most 0.8 eV. The larger ones among them had had about 50 to 65 starts on PET-MAD, where later ones have 112."], "first_starts_that_became_something_else_on_PET-MAD": {"Al(CH3CH(CH2)CH3)I* + I*": 34, "Al(CH3CH(CH2)CH3)* + 2 I*": 7}, "outcome": "No minimum was found in which it stays whole. In rev-vdW-DF2 the lowest of its starts relaxed to Al(CH3CH(CH2)CH3)I* + I*.", "run_times": ["a search for a fragment's poses with the learned potential PET-MAD (100 atoms): 796 s on 16 vCPUs (AMD EPYC).", "relaxations with a learned potential, and not DFT (100 atoms): 40 s on one shared H100.", "rev-vdW-DF2 relaxation of a slab, 7 runs (84 to 100 atoms): 34 to 734 s each on 16 vCPUs (AMD EPYC, Intel Xeon).", "rev-vdW-DF2 single point on a slab, with a search for lower electronic states, 2 runs (84 atoms): 20 to 343 s each on 16 vCPUs (AMD EPYC).", "r²SCAN+rVV10 single point on a slab, with a search for lower electronic states (84 atoms): 112 s on 16 vCPUs (AMD EPYC).", "optB88-vdW single point on a slab, with a search for lower electronic states (84 atoms): 71 s on 16 vCPUs (AMD EPYC).", "RPBE single point on a slab, with a search for lower electronic states (84 atoms): 30 s on 16 vCPUs (AMD EPYC)."]}